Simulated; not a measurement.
{"formula": "RbK3O(NO2)2", "space_group": "Immm", "property": "spin–orbit splittings at the band edges", "method": {"name": "r²SCAN with spin–orbit coupling", "program": "dft", "known_error": "In our tests on 11 semiconductors with no atom heavier than tellurium, r²SCAN's split-off energies were typically 5% under the measured ones (in Carrier and Wei, arXiv:cond-mat/0403409), while its gaps are usually too narrow, and its spin splittings have had only one test against measurement (Sakano et al., arXiv:1205.3005)."}, "notes": ["The bands, and so the gap, were made self-consistent with spin–orbit coupling, with no atom moved.", "The crystal has an inversion, which with time reversal keeps every level twofold, so no band's spins are split.", "Coordinates of k are in the reciprocal axes of the conventional cell."], "caution": "The crystal's structure or ground state is in some doubt; see the notes after the results.", "values": {"r²SCAN_gap_without_the_coupling_eV": 0.09, "r²SCAN_gap_with_the_coupling_eV": 0.09, "valence_top_at": "Γ", "conduction_bottom_at": "near k = (0.44, 0, 0.98)", "valence_spin_splitting_meV": 0, "valence_spin_splitting_coefficient_α_eV_Å": 0, "conduction_spin_splitting_meV": 0, "conduction_spin_splitting_coefficient_α_eV_Å": 0}, "structure": {"cell": {"a": 5.082, "b": 5.525, "c": 15.702}, "sites": [["Rb", "2a", 0, 0, 0], ["K", "2c", 0.5, 0.5, 0], ["K", "4j", 0.5, 0, 0.3361], ["N", "4j", 0.5, 0, 0.1211], ["O", "2d", 0.5, 0, 0.5], ["O", "8l", 0, 0.3067, 0.3364]], "relaxed_in": "r²SCAN", "starting_structure": "a calculated one, made by putting other elements into a structure from the Materials Project or the Crystallography Open Database and relaxing it with the learned potential PET-OMat"}, "ground_state": {"method": "r²SCAN", "program": "dft", "energy_above_hull_meV_per_atom": 60, "magnetic_order": "none"}, "notes_on_the_results": {"notes": ["Without the coupling, neither edge is a threefold level that lies clear of the other bands, so no split-off energy is given.", "The remaining notes are on the crystal's structure and ground state.", "In r²SCAN, a gap as narrow as this crystal's is often half the real one, or less."]}, "run_times": {"this_property": ["r²SCAN+SOC single point with band energies (11 atoms, 144 k-points, with a search for the band edges over many further k-points): 19 s on 16 vCPUs (Intel Xeon)."]}}